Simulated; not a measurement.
{"formula": "TaNb2In", "space_group": "P4/mmm", "property": "relaxed structure and formation energy", "method": {"name": "r²SCAN", "program": "dft", "known_error": "On alloys and other crystals with few anions or none in our tests, it missed measured formation enthalpies by 0.05 eV per atom and volumes by 1.5% on average. Its competing phases and elements may have used any of our builds. Put on one zero, their energies agreed within 0.13 meV per atom in nine of ten, but about one magnetic run in fifty ended in another state."}, "notes": ["A learned potential took the relaxation's first steps, and DFT finished it. No distortion of lower symmetry was looked for, except any that an order of spins or orbitals brings, so the crystal may be unstable against one.", "The values with spin–orbit coupling rest on a further run, with no atom moved. All the others leave it out.", "The hull is built from a list of measured and predicted phases of these elements, in the same method. Most of those were relaxed by a learned potential and then loosely by DFT, which in a few left the potential's cell as it was.", "In our tests the cohesive energies of 22 transition metals missed by 0.4 eV per atom on average, and a compound carries its elements' errors in proportion.", "The states at the Fermi level are averaged over about 0.1 eV.", "The formation energy is relative to bcc Ta, bcc Nb and tetragonal In.", "Our list of phases has no other structure of this formula, so none was compared."], "values": {"formation_energy_eV_per_atom": -0.069, "energy_above_hull_meV_per_atom": 4, "cohesive_energy_eV_per_atom": 5.87, "band_gap_eV": 0.0, "states_at_fermi_level_per_eV_per_atom": 0.52, "unenhanced_sommerfeld_coefficient_mJ_per_K2_per_mol_of_atoms": 1.22, "density_g_per_cm3": 10.63, "volume_Å3_per_atom": 18.8, "magnetic_order": "none", "formation_energy_with_spin_orbit_eV_per_atom": -0.072, "band_gap_with_spin_orbit_eV": 0.0, "states_at_fermi_level_with_spin_orbit_per_eV_per_atom": 0.53, "dimensions_of_bonding": 3, "is_polar": false, "nearest_neighbours_Å": {"Ta–Nb": 2.84, "Nb–In": 2.97}, "neighbours": {"Ta": "8 Nb at 2.84 Å, 2 In at 3.20 Å and 4 Ta at 3.43 Å", "Nb": "4 Ta at 2.84 Å, 6 Nb (1 at 2.96, 4 at 3.43 and 1 at 3.44 Å) and 4 In at 2.97 Å", "In": "8 Nb at 2.97 Å, 2 Ta at 3.20 Å and 4 In at 3.43 Å"}, "lowest_mixture_of_other_formulas": [{"formula": "Nb3In", "space_group": "P4/mmm", "share_of_atoms": 0.615, "formation_energy_eV_per_atom": -0.085, "structure_is_from": "Alexandria"}, {"formula": "Ta", "space_group": "P-42_1m", "share_of_atoms": 0.25, "formation_energy_eV_per_atom": -0.01, "lies_below_the_elements_reference": true, "structure_is_from": "the Materials Project"}, {"formula": "Nb2In5", "space_group": "P4/mbm", "share_of_atoms": 0.135, "formation_energy_eV_per_atom": -0.135, "structure_is_by_analogy": true}], "energy_above_that_mixture_meV_per_atom": 4}, "structure": {"cell": {"a": 3.428, "c": 6.401}, "sites": [["Ta", "1a", 0, 0, 0], ["Nb", "2h", 0.5, 0.5, 0.2315], ["In", "1b", 0, 0, 0.5]], "relaxed_in": "r²SCAN", "before_relaxation": {"source": "a calculated one from the Alexandria database", "space_group": "P4/mmm", "cell": {"a": 3.438, "c": 6.444}, "sites": [["Ta", "1a", 0, 0, 0], ["Nb", "2h", 0.5, 0.5, 0.2319], ["In", "1b", 0, 0, 0.5]]}}, "notes_on_the_results": {"notes": ["The relaxed crystal is itself among the listed phases, one from Alexandria.", "No lower state came from starting with parallel spins."]}, "run_times": {"relaxation_and_ground_state": ["The learned potential PET-MAD, first guess at the structure, which DFT may not use (4 atoms): 12 s on 4 vCPUs (AMD EPYC).", "r²SCAN single point, 4 runs (4 atoms): from 5 s (400 k-points, light settings) to 11 s (400 k-points, spin-polarised, light settings) on 4 vCPUs (AMD EPYC), summing to 30 s.", "r²SCAN relaxation (4 atoms, 486 k-points, 5 steps): 11 s on 4 vCPUs (AMD EPYC).", "r²SCAN relaxation (4 atoms, 2,744 k-points, 5 steps): 13 s on 16 vCPUs (AMD EPYC).", "r²SCAN single point with band energies (4 atoms, 576 k-points, bands at 270 k-points): 14 s on 4 vCPUs (AMD EPYC).", "r²SCAN single point with density of states (4 atoms, 1,728 k-points): 12 s on 4 vCPUs (AMD EPYC).", "r²SCAN+SOC single point with density of states (4 atoms, 1,728 k-points): 14 s on 16 vCPUs (AMD EPYC).", "Together these used 12 vCPU-minutes."]}}